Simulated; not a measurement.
{"formula": "Y6As2TeSe3", "space_group": "C2/m", "property": "orbital make-up of the electronic states", "method": {"name": "r²SCAN+rVV10, with Löwdin's projections of the states", "program": "our DFT code", "known_error": "In our tests on 61 crystals, our DFT code and VASP agreed within 0.05 eV on a centre and 1 point on a share nine times in ten, but another choice of orbitals often changes a share by 10 to 60% of itself, and typically moves a centre by 0.1 eV, or by 0.3 for an early metal's d and 0.7 for a metal's p."}, "notes": ["Our DFT code projects the states on free atoms' orbitals, made orthogonal by Löwdin's method, and our own script averages over energy, so counts and shares are approximate.", "A shell's centre is the mean energy of the middle 80% of its filled states, over all its element's atoms, and its marks are the means around their 10% and 90% points. Its count includes its share of the bonds, so a formally empty shell has one too.", "Energies are from the Fermi level, and states are counted down to −17 eV. A shell may have gaps between its marks, so its centre is a mean and needn't be a level. Weight in a distant band can pull a mark far out, and the centre too.", "Densities of states are of both spins, and are converged to about 5%, except beside narrow peaks and in dips. Those at the Fermi level are averaged over about 0.1 eV, so beside a steep edge they take in its tail.", "The rest of the states lies in shells that aren't named, such as most elements' outer s, or in no orbital, as between the atoms. Most metals' empty p shells aren't projected on, so their neighbours' counts and shares take in part of that weight.", "The d shell of Y is wide enough to take in part of the neighbours' states, so its weight in the filled states and at the Fermi level can be too high.", "These states are calculated without spin–orbit coupling, which would split Se 4p and Te 5p."], "values": {"filled_shells": {"Y 4d": {"electrons_per_atom": 2.1, "centre_eV": null, "lower_mark_eV": null, "upper_mark_eV": -0.4}, "As 4s": {"electrons_per_atom": 1.5, "centre_eV": -11.62, "lower_mark_eV": -11.8, "upper_mark_eV": -11.3}, "As 4p": {"electrons_per_atom": 3.9, "centre_eV": -3.49, "lower_mark_eV": -4.8, "upper_mark_eV": -2.8}, "Te 5s": {"electrons_per_atom": 1.6, "centre_eV": -12.96, "lower_mark_eV": -13.1, "upper_mark_eV": -12.5}, "Te 5p": {"electrons_per_atom": 4.5, "centre_eV": -4.55, "lower_mark_eV": -6.0, "upper_mark_eV": -3.3}, "Se 4p": {"electrons_per_atom": 4.6, "centre_eV": -5.09, "lower_mark_eV": -6.1, "upper_mark_eV": -3.8}}, "states_at_the_fermi_level_per_eV_per_atom": 0.32, "mean_states_per_eV_per_atom_in_ranges_from_the_fermi_level": {"−1.5 to 0 eV": 0.22, "−0.3 to 0 eV": 0.3, "0 to 0.3 eV": 0.42, "0 to 1.5 eV": 0.63}, "shares_at_the_fermi_level_percent": {"Y 4d": 84, "Se 4p": 4, "As 4p": 3, "Te 5p": 2, "the rest": 7}, "states_at_the_fermi_level_per_eV_per_atom_of_its_element": {"Y 4d": 0.55, "As 4s": 0.003, "As 4p": 0.057, "Te 5s": 0.005, "Te 5p": 0.063, "Se 4p": 0.057}}, "structure": {"cell": {"a": 17.964, "b": 4.119, "c": 8.264, "beta": 102.87}, "sites": [["Y", "4i", 0.1706, 0, 0.5772], ["Y", "4i", 0.1747, 0, 0.1011], ["Y", "4i", 0.4937, 0, 0.728], ["As", "4i", 0.3327, 0, 0.6656], ["Te", "2a", 0, 0, 0], ["Se", "2c", 0, 0, 0.5], ["Se", "4i", 0.3379, 0, 0.1659]], "relaxed_in": "r²SCAN+rVV10", "starting_structure": "a calculated one from the Alexandria database"}, "ground_state": {"method": "r²SCAN+rVV10", "program": "our DFT code", "energy_above_hull_meV_per_atom": 26, "magnetic_order": "none"}, "notes_on_the_results": {"notes": ["Part of Y 4d lies far down, among the s bands, which pull its lower mark down to −10.0 eV, and can pull its centre too, which comes out at −3.74 eV, so neither is given as a value.", "Within 1.5 eV of the Fermi level the density of states, per eV and atom and averaged over about 0.1 eV, is highest (0.91) at the upper end of that range. Within 1.5 eV of the Fermi level it is lowest (0.067) at the lower end of that range."]}, "run_times": {"this_property": ["Our DFT code, r²SCAN+rVV10 single point with density of states (12 atoms, 405 k-points, 2,048-point k-mesh for the density of states): 1.8 min on 16 vCPUs (AMD EPYC)."]}}